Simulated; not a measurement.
{"formula": "DyCr4Al8", "space_group": "I4/mmm", "property": "magnetic moments under pressure", "method": {"name": "r²SCAN, from cells of slightly less and more volume with the shape and atoms relaxed, at 0 K", "program": "our DFT code", "known_error": "In our tests of r²SCAN on three strongly magnetic metals, the net moment's fall with pressure was within 12% of the measured one in two of them, but three times too small in YFe₂, and in 29 crystals whose d ln m/d ln V was 1 or more, another meta-GGA found no magnetic order in half, and typically differed by a factor of two in the rest; none of those tests used our PAW files with 4f in the core."}, "notes": ["The remaining notes are on the crystal's structure and ground state.", "Dy is calculated as trivalent, with its 4f electrons held in the core, so their moment and levels are left out. Its PAW file is pslibrary's, regenerated with an added f projector that was set by agreement with VASP.", "r²SCAN can give a metal moments that are too large, or that the real one lacks, and can choose the wrong order."], "structure": {"cell": {"a": 9.006, "c": 5.187}, "sites": [["Dy", "2a", 0, 0, 0], ["Cr", "8f", 0.25, 0.25, 0.25], ["Al", "8i", 0.3485, 0, 0], ["Al", "8j", 0.2747, 0.5, 0]], "relaxed_in": "r²SCAN", "starting_structure": "a calculated one from the Materials Project"}, "values": {"log_moment_slope_with_log_volume": 1.0, "hydrostatic_bulk_modulus_GPa": 97.4}, "ground_state": {"method": "r²SCAN", "program": "our DFT code", "energy_above_hull_meV_per_atom": 0, "magnetic_order_without_4f_moments": "antiferromagnetic"}, "notes_on_the_results": {"notes": ["With 2% less and more volume (steps of 0.02 in ln V), and the shape and atoms relaxed, in the same magnetic order, the pressure changes by +2.03 and −1.87 GPa, which is a bulk modulus of 97.4 GPa. Each 1% of volume changes a by 0.31% and c by 0.38%.", "The integral of the spin density's size, which is 1.14 μB per atom, changes by −2.05% when squeezed and by +1.95% when stretched, so d ln m/d ln V is 1.00."]}, "run_times": {"this_property": ["Our DFT code, r²SCAN relaxation in a fixed cell, 5 runs (26 atoms, 250 k-points, spin-polarised): from 36 s (1 step) to 58 s (3 steps) on 16 vCPUs (AMD EPYC), summing to 4.0 min."]}}